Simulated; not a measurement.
{"formula": "K3Ag3MgBr8", "space_group": "R-3m", "property": "spin–orbit splittings at the band edges", "method": {"name": "r²SCAN with spin–orbit coupling", "program": "dft", "known_error": "In our tests on 11 semiconductors with no atom heavier than tellurium, r²SCAN's split-off energies were typically 5% under the measured ones (in Carrier and Wei, arXiv:cond-mat/0403409), while its gaps are usually too narrow, and its spin splittings have had only one test against measurement (Sakano et al., arXiv:1205.3005)."}, "notes": ["The bands, and so the gap, were made self-consistent with spin–orbit coupling, with no atom moved.", "The crystal has an inversion, which with time reversal keeps every level twofold, so no band's spins are split.", "Coordinates of k are in the reciprocal axes of the conventional cell.", "The remaining notes are on the crystal's structure and ground state.", "r²SCAN+rVV10 puts Cu's and Ag's filled d levels too high, so such a compound's gap is typically 1 to 2 eV too narrow, and can close."], "structure": {"cell": {"a": 8.343, "c": 22.155}, "sites": [["K", "9d", 0.5, 0, 0.5], ["Ag", "9e", 0.5, 0, 0], ["Mg", "3a", 0, 0, 0], ["Br", "6c", 0, 0, 0.2628], ["Br", "18h", 0.1566, 0.8434, 0.0679]], "relaxed_in": "r²SCAN+rVV10", "starting_structure": "a calculated one from the Alexandria database"}, "values": {"r²SCAN_gap_without_the_coupling_eV": 3.11, "r²SCAN_gap_with_the_coupling_eV": 3.04, "valence_top_at": "zone-boundary point k = (0, 0, 1.5)", "conduction_bottom_at": "Γ", "valence_spin_splitting_meV": 0, "valence_spin_splitting_coefficient_α_eV_Å": 0, "conduction_spin_splitting_meV": 0, "conduction_spin_splitting_coefficient_α_eV_Å": 0}, "ground_state": {"method": "r²SCAN+rVV10", "program": "dft", "energy_above_hull_meV_per_atom": 44, "magnetic_order": "none"}, "notes_on_the_results": {"notes": ["Without the coupling, neither edge is a threefold level that lies clear of the other bands, so no split-off energy is given.", "The remaining notes are on the crystal's structure and ground state.", "The crystal's relaxation began in space group C2/m with 15 atoms in the primitive cell, and ended within 0.03 Å of the higher symmetry of space group R-3m."]}, "run_times": {"this_property": ["r²SCAN single point (15 atoms, 3×3×3 k-mesh): 13 s on 4 vCPUs (Intel Xeon).", "r²SCAN single point (15 atoms, 100 k-points): 19 s on 16 vCPUs (Intel Xeon).", "r²SCAN single point with band energies (15 atoms, 3×3×3 k-mesh, bands at 73 k-points): 29 s on 16 vCPUs (Intel Xeon).", "r²SCAN single point with band energies (15 atoms, 3×3×3 k-mesh, bands at 21 k-points): 29 s on 4 vCPUs (Intel Xeon).", "r²SCAN+SOC single point with band energies (15 atoms, 3×3×3 k-mesh, with a search for the band edges over many further k-points): 32 s on 16 vCPUs (Intel Xeon).", "Together these used 24 vCPU-minutes."]}}